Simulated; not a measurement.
{"property": "hyperfine couplings of a paramagnetic defect, as ESR and ENDOR would see them", "host": "monoclinic HfO₂", "formula": "HfO2", "defect": "Mg on a site of Hf next to Ti on a site of Hf", "symbol": "Mg_Hf–Ti_Hf", "charge": -1, "spin_S": "1/2", "method": "Every coupling is calculated by DFT, and not measured, in the plane-wave PAW program VASP 6.6.1 (a patched build), with the tensors as in Szász, Hornos, Marsman and Gali (Phys. Rev. B 88, 075202). Each is under its method's name: the screened hybrid HSE06; DD-PBE0, an unscreened hybrid with a share of 1/ε∞ = 0.22 of exact exchange (with ε∞ from r²SCAN in our DFT code); the meta-GGA r²SCAN; or the GGA PBEsol. With less exact exchange a trapped carrier tends to spread further. The cell has 144 sites, on r²SCAN's lattice from our DFT code, with the Γ point alone, a cutoff of 405 eV and the PAW files Hf_sv, Mg_pv, O and Ti_sv. The starting structure and the spin came from an earlier search over sites, shapes and spins, in r²SCAN and HSE06 in our DFT code. HSE06 relaxed it at that spin, aiming at forces under 0.05 eV/Å. Each method was then made self-consistent at that one structure and spin, from HSE06's orbitals. The contact term includes VASP's perturbative term for the core's polarisation at O and Ti, which VASP finds with a GGA's potential in every method. It leaves out the frozen core's polarisation at Hf and Mg. No quadrupole coupling is given for Hf, as the field gradient there depends too much on the PAW file or on spin–orbit coupling. The calculation is scalar-relativistic, with no spin–orbit coupling, and so has no g shift and no orbital term. It has no vibrations either. Nuclear spins, moments and abundances are from EasySpin's table, after Stone (IAEA INDC(NDS)-0658 and 0650).", "lab_check": "For nuclei other than transition-metal guests' own, the method passed its check against 73 measured couplings of 45 centres: HSE06's median error in a coupling's size was 7%, with 65 within 30%. DD-PBE0's was 7%, r²SCAN's 10% and PBEsol's 19%. HSE06's median error in 16 measured quadrupole couplings' sizes was 8%, and 58 of 71 centres had the point group of their source's model. Signs weren't checked, and many of the measured values were read from abstracts or from others' tables. Another 8 measured centres have no finished calculation.", "known_error": "In tests in HSE06 on a few centres, the largest coupling of the atom with the most spin changed by up to 7% in a cell twice as large (5 centres, in SiC, AlN, Si₃N₄ and HfO₂), by up to 3% with a higher cutoff and finer grids (9 centres), and by under 1% when relaxed further (10). In the first two of those tests, weaker couplings changed by up to 11% and 6%. All of those were at the Γ point. For five more centres in smaller cells of InGaZnO₄, In₂O₃ and ZnO, three of them at a mean-value point, the higher cutoff and finer grids changed none by over 4%. In narrower gaps the spin reaches further, and the errors are larger: for Se⁺ in Si, in PBEsol, 512 sites on a mesh changed the nearest Si's coupling by about 20%, and a weaker one by over a factor of two. Each PAW file was tested on a few small radicals or free ions, against all-electron X2C in PySCF in the same functional, with the coupling's operator by our own code. Each isotope below has VASP's error in a for the worst test with s-like spin, and for the worst with pure p or d spin, whose a comes from polarisation alone, where there was such a test. Those errors are percentages of the all-electron HSE06 value, and a positive one lies on the side away from zero. With p or d spin, much of r²SCAN's and PBEsol's difference from HSE06 in a is this error in the core's treatment, so b and the atoms' spins compare the functionals more fairly. The field gradients weren't tested in that way. Quadrupole couplings of B, Zn, Ga, Ge and In may be somewhat off. Searching 61 defects again, with three times the random moves, found a lower state at 7 of their 183 stable charges (4%).", "definitions": "Couplings are for H = S·A·I, with the state's whole spin S, and include the sign of the isotope's magnetic moment. The isotropic part a is the contact term. The axial part b is half of the dipolar principal value of largest size, so an axial tensor has a + 2b along its axis and a − b across it. At g = 2, 28.0 MHz splits a line by 1 mT. Vzz is the electric field gradient's principal value of largest size, and η is |Vxx − Vyy|/|Vzz|. In the methods other than HSE06, b and Vzz are from the principal values whose axes lie nearest to HSE06's. An atom's spin is the net spin, in electrons, of all the space that is nearer to it than to any other atom, so a vacancy's is shared among its neighbours. The parts by angular momentum are those within its PAW sphere, which misses much of a diffuse orbital and can take in some of a neighbour's. Places are in Å from the defect's middle. They and the axes are in the Cartesian frame of the primitive cell below. A small v is a vacancy.", "notes": ["In the search this charge was never the lowest, at any Fermi level in the gap, so it would be seen only out of equilibrium, as after light or irradiation."], "structure_in_HSE06": {"in_words": "One Mg lies on a 7-fold site of Hf, with 7 O at 2.09 to 2.55 Å. One Ti lies on a 7-fold site of Hf, with 7 O at 1.78 to 2.40 Å. Those two atoms are 3.67 Å apart.", "atoms_as_element_x_y_z_spin": ["Mg -1.38 1.18 0.28 0.00", "Ti 1.38 -1.18 -0.28 0.00", "O 0.42 0.13 0.46 0.01", "O -0.16 -2.30 -0.54 0.00", "O 0.77 -0.59 -2.09 0.00", "O -0.58 2.07 1.99 0.04", "O -2.07 -0.12 -1.25 0.00", "O 2.13 -2.61 1.10 0.00", "O -2.53 -0.23 1.41 0.00", "O 3.01 -0.13 -1.19 0.00", "O -0.15 2.72 -0.59 0.85", "O -3.01 2.49 1.18 0.00", "O 2.61 -2.80 -1.49 0.00", "O 2.70 -0.12 1.43 0.00", "O -2.57 2.50 -1.55 0.00"]}, "spin_on_all_atoms_by_element": {"HSE06": {"Hf": -0.03, "Mg": 0.0, "O": 1.03, "Ti": 0.0}, "DD-PBE0": {"Hf": -0.03, "Mg": 0.0, "O": 1.03, "Ti": 0.0}, "r²SCAN": {"Hf": -0.03, "Mg": 0.0, "O": 1.04, "Ti": 0.0}, "PBEsol": {"Hf": -0.03, "Mg": 0.0, "O": 1.04, "Ti": 0.0}}, "isotopes": {"²⁵Mg": {"I": "5/2", "γ/2π_MHz/T": -2.608, "Q_barn": 0.199, "natural_abundance_percent": 10.0, "tests_on_radicals": {"with s-like spin": {"all_electron_a_in_HSE06_MHz": -177, "VASP's_error_percent": {"HSE06": 0, "r²SCAN": -6, "PBEsol": 0}}, "VASP's_error_in_b_in_HSE06_percent": 1}}, "⁴⁷Ti": {"I": "5/2", "γ/2π_MHz/T": -2.404, "Q_barn": 0.302, "natural_abundance_percent": 7.44, "tests_on_radicals": {"with pure d spin": {"all_electron_a_in_HSE06_MHz": 54.8, "VASP's_error_percent": {"HSE06": 21, "r²SCAN": -7}}, "with s-like spin": {"all_electron_a_in_HSE06_MHz": -40.1, "VASP's_error_percent": {"HSE06": -18, "r²SCAN": 28, "PBEsol": -20}}, "VASP's_error_in_b_in_HSE06_percent": 6}}, "¹⁷O": {"I": "5/2", "γ/2π_MHz/T": -5.774, "Q_barn": -0.0256, "natural_abundance_percent": 0.038, "tests_on_radicals": {"with s-like spin": {"all_electron_a_in_HSE06_MHz": -275, "VASP's_error_percent": {"HSE06": 3, "r²SCAN": 15, "PBEsol": 6}}, "with pure p spin": {"all_electron_a_in_HSE06_MHz": -58.8, "VASP's_error_percent": {"HSE06": 5, "r²SCAN": 69, "PBEsol": 19}}, "VASP's_error_in_b_in_HSE06_percent": 2}}, "¹⁷⁷Hf": {"I": "7/2", "γ/2π_MHz/T": 1.728, "Q_barn": 3.37, "natural_abundance_percent": 18.6, "tests_on_radicals": {"with pure d spin": "none", "with s-like spin": {"all_electron_a_in_HSE06_MHz": 511, "VASP's_error_percent": {"HSE06": 10, "r²SCAN": 10, "PBEsol": 12}}, "VASP's_error_in_b_in_HSE06_percent": -7}}}, "about_the_shells": "No symmetry was imposed on the runs. The approximate point group has those of the crystal's operations that keep the nearby atoms within 0.07 Å (0.2 Å in a flexible network, if its bonds match), and the main spins and their couplings within 15%, in HSE06 or on a mesh if one was run. Spins and tensors are averaged over it, since the supercell and its k-point often have less symmetry than the defect. Where they split like nuclei by more than that, the group found is too low. A shell is the nuclei of one element that lie about as far from the defect's middle and whose principal values match within about 5% of the largest, by symmetry or by chance. Its values are their mean, and its place, neighbours and axis are those of one of them. Only the defect's own atoms, those with the most spin and the most strongly coupled are given, and none that lies nearly as close to the defect's image in the next cell. The values are for one frozen structure, whose spin can be gathered on fewer atoms than ESR finds. A real centre that hops or tunnels between like distortions shows their average, and one on another of the host's sites may differ.", "approximate_point_group": "C1", "shells": [{"nucleus": "²⁵Mg", "count": 1, "role": "the defect's own", "place_Å": "-1.38 1.18 0.28", "from_the_nearest_atom_with_the_most_spin_Å": 2.16, "neighbours": "6 O at 2.09 to 2.28 Å", "spin_on_each_atom": {"HSE06": -0.004, "DD-PBE0": -0.003, "r²SCAN": -0.004, "PBEsol": -0.003}, "spin_in_its_sphere_in_HSE06": {"s": -0.001, "p": -0.001}, "isotropic_a_MHz": {"HSE06": 2.2, "DD-PBE0": 2.18, "r²SCAN": 2.2, "PBEsol": 2.1}, "axial_b_MHz": {"HSE06": -0.26, "DD-PBE0": -0.26, "r²SCAN": -0.2, "PBEsol": -0.17}, "principal_values_in_HSE06_MHz": [2.46, 2.45, 1.68], "axis_of_b_in_HSE06": "0.55 0.75 -0.37", "quadrupole_coupling_eQVzz/h_MHz": {"HSE06": -6.08, "DD-PBE0": -6.0, "r²SCAN": -5.78, "PBEsol": -5.23}, "η_in_HSE06": 0.59}, {"nucleus": "⁴⁷Ti", "count": 1, "role": "the defect's own", "place_Å": "1.38 -1.18 -0.28", "from_the_nearest_atom_with_the_most_spin_Å": 4.2, "neighbours": "7 O at 1.78 to 2.40 Å", "spin_on_each_atom": {"HSE06": 0.0, "DD-PBE0": 0.0, "r²SCAN": -0.001, "PBEsol": -0.001}, "isotropic_a_MHz": {"HSE06": -0.04, "DD-PBE0": -0.04, "r²SCAN": -0.01, "PBEsol": 0.01}, "core's_part_of_a_in_HSE06_MHz": -0.03, "axial_b_MHz": {"HSE06": -0.05, "DD-PBE0": -0.05, "r²SCAN": -0.04, "PBEsol": -0.03}, "principal_values_in_HSE06_MHz": [-0.13, 0.02, 0.0], "quadrupole_coupling_eQVzz/h_MHz": {"HSE06": -20.8, "DD-PBE0": -20.9, "r²SCAN": -20.6, "PBEsol": -22.0}, "η_in_HSE06": 0.84}, {"nucleus": "¹⁷O", "count": 1, "role": "the one with the most spin in HSE06", "place_Å": "-0.15 2.72 -0.59", "neighbours": "1 Mg at 2.16 Å and 2 Hf at 2.17 to 2.23 Å", "spin_on_each_atom": {"HSE06": 0.852, "DD-PBE0": 0.837, "r²SCAN": 0.758, "PBEsol": 0.592}, "spin_in_its_sphere_in_HSE06": {"s": 0.012, "p": 0.676}, "isotropic_a_MHz": {"HSE06": -44.6, "DD-PBE0": -42.3, "r²SCAN": -88.8, "PBEsol": -22.1}, "core's_part_of_a_in_HSE06_MHz": 107, "axial_b_MHz": {"HSE06": -126, "DD-PBE0": -124, "r²SCAN": -113, "PBEsol": -86.6}, "principal_values_in_HSE06_MHz": [-296, 81.3, 80.6], "axis_of_b_in_HSE06": "-0.50 0.53 0.68", "quadrupole_coupling_eQVzz/h_MHz": {"HSE06": -14.7, "DD-PBE0": -14.5, "r²SCAN": -13.0, "PBEsol": -9.42}, "η_in_HSE06": 0.08}, {"nucleus": "¹⁷O", "count": 1, "place_Å": "0.21 2.02 -3.08", "from_the_nearest_atom_with_the_most_spin_Å": 2.61, "neighbours": "3 Hf at 2.05 to 2.19 Å", "spin_on_each_atom": {"HSE06": 0.067, "DD-PBE0": 0.071, "r²SCAN": 0.086, "PBEsol": 0.101}, "spin_in_its_sphere_in_HSE06": {"s": 0.002, "p": 0.061}, "isotropic_a_MHz": {"HSE06": -15.9, "DD-PBE0": -15.4, "r²SCAN": -19.7, "PBEsol": -11.0}, "core's_part_of_a_in_HSE06_MHz": 9.82, "axial_b_MHz": {"HSE06": -11.8, "DD-PBE0": -12.4, "r²SCAN": -14.5, "PBEsol": -15.8}, "principal_values_in_HSE06_MHz": [-39.4, -4.36, -3.91], "axis_of_b_in_HSE06": "-0.15 -0.04 0.99", "quadrupole_coupling_eQVzz/h_MHz": {"HSE06": 1.55, "DD-PBE0": 1.54, "r²SCAN": 1.51, "PBEsol": 1.46}, "η_in_HSE06": 0.95}, {"nucleus": "¹⁷O", "count": 1, "place_Å": "-0.58 2.07 1.99", "from_the_nearest_atom_with_the_most_spin_Å": 2.7, "neighbours": "2 Hf at 2.01 to 2.02 Å and 1 Mg at 2.09 Å", "spin_on_each_atom": {"HSE06": 0.042, "DD-PBE0": 0.047, "r²SCAN": 0.071, "PBEsol": 0.097}, "spin_in_its_sphere_in_HSE06": {"s": 0.001, "p": 0.038}, "isotropic_a_MHz": {"HSE06": -7.56, "DD-PBE0": -7.38, "r²SCAN": -12.3, "PBEsol": -6.77}, "core's_part_of_a_in_HSE06_MHz": 6.2, "axial_b_MHz": {"HSE06": -7.59, "DD-PBE0": -8.25, "r²SCAN": -11.9, "PBEsol": -15.0}, "principal_values_in_HSE06_MHz": [-22.7, 0.13, -0.07], "axis_of_b_in_HSE06": "-0.16 -0.45 0.88", "quadrupole_coupling_eQVzz/h_MHz": {"HSE06": 1.23, "DD-PBE0": 1.26, "r²SCAN": 1.49, "PBEsol": 1.61}, "η_in_HSE06": 0.19}, {"nucleus": "¹⁷⁷Hf", "count": 1, "place_Å": "1.58 3.99 -0.26", "from_the_nearest_atom_with_the_most_spin_Å": 2.17, "neighbours": "7 O at 2.03 to 2.23 Å", "spin_on_each_atom": {"HSE06": -0.011, "DD-PBE0": -0.011, "r²SCAN": -0.012, "PBEsol": -0.01}, "spin_in_its_sphere_in_HSE06": {"s": -0.001, "p": -0.001, "d": -0.011}, "isotropic_a_MHz": {"HSE06": -18.8, "DD-PBE0": -18.4, "r²SCAN": -18.7, "PBEsol": -14.8}, "axial_b_MHz": {"HSE06": -0.83, "DD-PBE0": -0.8, "r²SCAN": -0.74, "PBEsol": -0.5}, "principal_values_in_HSE06_MHz": [-20.5, -18.3, -17.7], "axis_of_b_in_HSE06": "0.78 0.63 0.05"}, {"nucleus": "¹⁷⁷Hf", "count": 1, "place_Å": "-1.02 3.55 -2.47", "from_the_nearest_atom_with_the_most_spin_Å": 2.23, "neighbours": "7 O at 2.05 to 2.23 Å", "spin_on_each_atom": {"HSE06": -0.012, "DD-PBE0": -0.012, "r²SCAN": -0.012, "PBEsol": -0.01}, "spin_in_its_sphere_in_HSE06": {"p": -0.001, "d": -0.012}, "isotropic_a_MHz": {"HSE06": -17.1, "DD-PBE0": -16.8, "r²SCAN": -17.1, "PBEsol": -14.2}, "axial_b_MHz": {"HSE06": -0.57, "DD-PBE0": -0.55, "r²SCAN": -0.47, "PBEsol": -0.28}, "principal_values_in_HSE06_MHz": [-18.2, -16.9, -16.1], "axis_of_b_in_HSE06": "0.34 -0.51 0.79"}, {"nucleus": "¹⁷O", "count": 1, "place_Å": "0.30 5.38 0.48", "from_the_nearest_atom_with_the_most_spin_Å": 2.9, "neighbours": "3 Hf at 2.03 to 2.16 Å", "spin_on_each_atom": {"HSE06": 0.025, "DD-PBE0": 0.026, "r²SCAN": 0.033, "PBEsol": 0.043}, "spin_in_its_sphere_in_HSE06": {"s": 0.001, "p": 0.023}, "isotropic_a_MHz": {"HSE06": -4.15, "DD-PBE0": -3.97, "r²SCAN": -5.72, "PBEsol": -2.63}, "core's_part_of_a_in_HSE06_MHz": 3.74, "axial_b_MHz": {"HSE06": -4.59, "DD-PBE0": -4.82, "r²SCAN": -5.88, "PBEsol": -6.89}, "principal_values_in_HSE06_MHz": [-13.3, 0.6, 0.28], "axis_of_b_in_HSE06": "0.44 0.90 0.00", "quadrupole_coupling_eQVzz/h_MHz": {"HSE06": -0.97, "DD-PBE0": -0.96, "r²SCAN": -0.95, "PBEsol": -0.88}, "η_in_HSE06": 0.6}], "agreement_between_methods": {"about": "Each is against HSE06. The overlap is 1 − Σ|s − s′|/Σ(|s| + |s′|) over all atoms, and is 1 where their spins are the same. The counts and the mean are over the shells above that have a principal value of 5 MHz or more in HSE06, and the mean is of the changes' sizes, in the principal value whose axis lies nearest to that of HSE06's largest. DD-PBE0 has nearly HSE06's share of exact exchange in this host, so their agreement is little test.", "DD-PBE0": {"overlap_of_the_atoms'_spins": 0.99, "shells_with_the_same_sign_of_a": "6 of 6", "same_strongest_shell": true, "mean_change_in_the_largest_principal_value_percent": 3}, "r²SCAN": {"overlap_of_the_atoms'_spins": 0.91, "shells_with_the_same_sign_of_a": "6 of 6", "same_strongest_shell": true, "mean_change_in_the_largest_principal_value_percent": 20}, "PBEsol": {"overlap_of_the_atoms'_spins": 0.75, "shells_with_the_same_sign_of_a": "6 of 6", "same_strongest_shell": true, "mean_change_in_the_largest_principal_value_percent": 28}}, "host_crystal": {"space_group": "P2_1/c", "primitive_cell_Å": ["5.1136 0.0000 -0.0068", "0.0000 5.1816 0.0000", "-0.8647 0.0000 5.2237"], "supercell_matrix": [[-1, 2, -1], [1, 2, 1], [2, -1, -1]], "nearest_image_Å": 12.4}, "run_times": ["a rough start in PBEsol or PBEsol+U, an HSE06 relaxation, and the couplings in HSE06 and then in the three other methods, in VASP (144 atoms): 6,902 s on 16 vCPUs (AMD EPYC)."]}